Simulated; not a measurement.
{"formula": "Co2O3", "space_group": "R-3c", "property": "effective masses", "method": {"name": "r²SCAN+U without spin–orbit coupling or phonons, as the bare bands' conductivity masses, averaged over each edge's carriers at 300 K", "program": "The DFT code and BoltzTraP2 26.3.1"}, "notes": ["A carrier's mass is the harmonic mean over directions.", "The distance to the next band is the least at one k-point, among the states within 0.1 eV of the edge.", "Coordinates of k are in the reciprocal axes of the conventional cell.", "The remaining notes are on the crystal's structure and ground state.", "In a compound of low-spin Fe, Co or Ni without moments, the gap in r²SCAN+U can be too wide as well as too narrow."], "caution": "Some of these results are doubtful; see the notes after them.", "structure": {"cell": {"a": 4.767, "c": 12.938}, "sites": [["Co", "12c", 0, 0, 0.1528], ["O", "18e", 0.3028, 0, 0.25]], "relaxed_in": "r²SCAN+U (U = 2.3 eV on Co)", "starting_structure": "a calculated one from the Open Quantum Materials Database"}, "values": {"electron_mass_mₑ": 2.4, "electron_masses_by_direction_mₑ": {"in the ab plane": 2.9, "along c": 1.8}, "electron_density_of_states_mass_mₑ": 8.6, "effective_density_of_conduction_states_at_300_K_per_cm3": 6.3e+20, "conduction_bottom_at": "near k = (0, 0.41, 0.81)", "distance_to_the_next_conduction_band_eV": 0.15, "hole_mass_mₑ": 4.1, "hole_masses_by_direction_mₑ": {"in the ab plane": 5.5, "along c": 2.6}, "hole_density_of_states_mass_mₑ": 19, "effective_density_of_valence_states_at_300_K_per_cm3": 2e+21, "valence_top_at": "near k = (0, 0.5, 0.14)", "distance_to_the_next_valence_band_eV": 0.0}, "ground_state": {"method": "r²SCAN+U", "program": "dft", "energy_above_hull_meV_per_atom": 44, "magnetic_order": "none"}, "notes_on_the_results": {"notes": ["HSE06 puts the valence top near k = (0.4, 0, 1), so the holes' masses may differ from these."], "on_the_method": {"known_error": "We have no test on bands as narrow as its holes', whose masses depend strongly on the functional and the U, and whose real carriers often hop as small polarons."}}, "run_times": {"this_property": ["r²SCAN+U single point with band energies, 2 runs (10 atoms, 448 k-points): 7 s (bands at 2 k-points) and 11 s (bands at 85 k-points) on 4 vCPUs (AMD EPYC).", "r²SCAN+U single point with band energies, 4 runs (10 atoms, 448 k-points): from 9 s (bands at 224 k-points) to 11 s (bands at 320 k-points) on 16 vCPUs (AMD EPYC), summing to 41 s.", "BoltzTraP2, band interpolation and Boltzmann transport (10 atoms, 9 bands, 564 irreducible k-points): 13 s on 4 vCPUs (AMD EPYC).", "Together these used 13 vCPU-minutes."]}}